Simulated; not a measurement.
{"formula": "InCrVF6", "space_group": "P312", "property": "magnetic ordering temperature, exchange couplings and magnons", "method": {"name": "r²SCAN+U (U = 1 eV on Cr and 1 eV on V) fit to collinear orders' energies, with a classical Monte Carlo", "program": "The DFT code and UppASD 6.0.2", "known_error": "On oxides and fluorides with a U it was mostly too low, and came within a quarter of the measured ordering temperature for 7 of 9 in our first test but only 1 of 11 in a second, where it gave 0.1 to 2 times the measured one, and it was far too high for a ferromagnetic iodide."}, "notes": ["These values belong to the calculated collinear order, which may well not be the real one, and another order would have others.", "The couplings are from the energies of collinear orders, with the relaxed crystal held. 14 runs were made, in cells of up to 18 atoms. The k-meshes have 36 to 81 points.", "The Curie–Weiss temperature is much rougher than an ordering temperature, and can have the wrong sign where couplings compete.", "A coupling's neighbours are the number of such pairs that an atom of its first site has, on average.", "With the same couplings, quantum spins S would have mean-field and Curie–Weiss temperatures (S + 1)/S times as large as these classical ones.", "With a U the couplings and magnons may still be too strong. Classical spins order too low, which can hide that in the temperature.", "The remaining notes are on the crystal's structure and ground state.", "In our tests on five chlorides and bromides, the gap in r²SCAN with a U was up to 1.5 eV too narrow. We have tested no fluoride, whose gap may be several eV too narrow.", "r²SCAN+U can choose the wrong magnetic order, or give one to a crystal that really has none."], "caution": "The crystal's structure or ground state is in some doubt; see the notes after the results.", "values": {"curie_temperature_K": 16, "mean_field_temperature_K": 34, "curie_weiss_temperature_K": 34, "model_keeps_the_order": true, "magnon_bandwidth_meV": 12, "spin_wave_stiffness_meV_Å2": 6.2, "exchange_stiffness_pJ_per_m": 0.1, "mean_spins_with_what_they_induce_μB": {"Cr": 3.0, "V": 3.0}, "chief_couplings": [{"pair": "Cr–V", "distance_Å": 3.09, "neighbours": 3, "J_meV": 2.87}, {"pair": "Cr–V", "distance_Å": 6.69, "neighbours": 6, "J_meV": 0.02}, {"pair": "V–V", "distance_Å": 5.36, "neighbours": 6, "J_meV": 0.04}]}, "structure": {"cell": {"a": 5.359, "c": 5.927}, "sites": [["In", "1a", 0, 0, 0], ["Cr", "1d", "1/3", "2/3", 0.5], ["V", "1f", "2/3", "1/3", 0.5], ["F", "6l", 0.0229, 0.3783, 0.3214]], "relaxed_in": "r²SCAN+U (U = 1 eV on Cr and 1 eV on V)", "starting_structure": "a calculated one from the Alexandria database"}, "ground_state": {"method": "r²SCAN+U", "program": "dft", "energy_above_hull_meV_per_atom": 43, "magnetic_order": "ferromagnetic", "kind_of_order_is_decided_in_this_method": false}, "notes_on_the_results": {"notes": ["They are fitted to E = −Σ J e·e over pairs of unit vectors, so a positive J favours parallel spins. There are 7 couplings, out to 6.7 Å, which take in those of longer bonds. Of the couplings, 4 are too small to tell from none, and taken as none. The fit misses the energies by 0.04 meV per spin, where those energies span 8.7 meV per spin.", "All of one atom's couplings add up to: Cr +8.71, V +8.94 meV.", "In the model this order is stable against every small turn, so no spiral, canting or other order lies lower.", "The magnons are from linear spin-wave theory without anisotropy. Their stiffness is the geometric mean of three principal values that run from 1.1 to 14 meV Å².", "The remaining notes are on the crystal's structure and ground state.", "The magnetic order is undecided, since the lowest states are too close to rank with confidence.", "The gap depends on the order: in r²SCAN+U and on the same k-points, another state, with opposed spins and no net moment, has a gap that is 0.16 eV wider."]}, "run_times": {"this_property": ["r²SCAN+U single point, 14 runs (spin-polarised): from 11 s (18 atoms, 48 k-points) to 39 s (18 atoms, 36 k-points) on 4 vCPUs (AMD EPYC), summing to 5.2 min.", "UppASD, classical Heisenberg Monte Carlo temperature scan with the model's ground state and spin waves (2 spins and 12 couplings per cell, supercells of some thousands of spins): 19 s on 16 vCPUs (AMD EPYC).", "Together these used 26 vCPU-minutes."]}}